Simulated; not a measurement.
{"formula": "CsCuRhF6", "space_group": "Imma", "property": "band gap and magnetic moments under pressure", "method": {"name": "r²SCAN, from cells of slightly less and more volume with the shape and atoms relaxed, at 0 K", "program": "dft", "known_error": "In our tests of r²SCAN on nine mostly stiff crystals without moments, the gap's dE/d ln V was on average 1.0 eV from the measured one and its dE/dP 7 meV per GPa, though a soft crystal's error per GPa can be many times that, and those tests say nothing of a magnet's slopes."}, "notes": ["The remaining notes are on the crystal's structure and ground state.", "r²SCAN can choose the wrong magnetic order, or give one to a crystal that really has none."], "caution": "Some of these results are doubtful; see the notes after them.", "structure": {"cell": {"a": 7.144, "b": 7.371, "c": 10.738}, "sites": [["Cs", "4e", 0, 0.25, 0.609], ["Cu", "4c", 0.25, 0.25, 0.25], ["Rh", "4a", 0, 0, 0], ["F", "4e", 0, 0.25, 0.3053], ["F", "4e", 0, 0.25, 0.9276], ["F", "16j", 0.203, 0.0496, 0.1201]], "relaxed_in": "r²SCAN", "starting_structure": "a calculated one from the Materials Project"}, "values": {"gap_slope_with_pressure_meV_per_GPa": 10.8, "gap_slope_with_log_volume_eV": -0.6, "least_direct_gap_slope_with_log_volume_eV": -0.73, "log_moment_slope_with_log_volume": 0.2, "hydrostatic_bulk_modulus_GPa": 55.6}, "ground_state": {"method": "r²SCAN", "program": "dft", "energy_above_hull_meV_per_atom": 0, "band_gap_eV": 0.8, "magnetic_order": "antiferromagnetic"}, "notes_on_the_results": {"notes": ["With 2% less and more volume (steps of 0.02 in ln V), and the shape and atoms relaxed, in the same magnetic order, the pressure changes by +1.16 and −1.07 GPa, which is a bulk modulus of 55.6 GPa. Each 1% of volume changes a by 0.20%, b by 0.29% and c by 0.51%.", "The r²SCAN gap changes by +10 meV when squeezed and by −14 meV when stretched, so dE/d ln V is −0.60 eV and dE/dP is 10.8 meV per GPa.", "The least direct gap changes by +13 meV when squeezed and by −17 meV when stretched, so its dE/d ln V is −0.73 eV and its dE/dP is 13.1 meV per GPa.", "The integral of the spin density's size, which is 0.11 μB per atom, changes by −0.38% when squeezed and by +0.43% when stretched, so d ln m/d ln V is 0.20.", "A slope of under 1 eV in the volume is within the method's error, so even its sign is unsure.", "The remaining notes are on the crystal's structure and ground state.", "Without a U, the gap in r²SCAN of a compound with moments on an open d shell can be several times too narrow."]}, "run_times": {"this_property": ["r²SCAN relaxation in a fixed cell, 6 runs (18 atoms, 144 k-points, spin-polarised): from 25 s (1 step) to 71 s (5 steps) on 16 vCPUs (Intel Xeon), summing to 4.4 min.", "r²SCAN single point with band energies, 3 runs (18 atoms, 144 k-points, bands at 52 k-points, spin-polarised): 28 to 44 s each on 16 vCPUs (Intel Xeon), summing to 1.7 min.", "Together these used 97 vCPU-minutes."]}}